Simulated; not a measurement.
{"formula": "EuSnF7", "space_group": "P2_1", "property": "band gap", "method": {"name": "HSE06, without phonons or spin–orbit coupling", "program": "dft", "known_error": "We have no test on trivalent europium, whose empty 4f level may set the gap, and in our tests on three chalcogenides of divalent europium, whose gaps start from 4f levels, HSE06 was 1 to 1.5 eV narrower than the measured gap."}, "notes": ["Spin–orbit coupling, which is left out, splits a partly filled f shell, and may change this gap markedly.", "Coordinates of k are in the reciprocal axes of the conventional cell.", "The remaining notes are on the crystal's structure and ground state.", "A real form can lie above another if it is made at high pressure or temperature. DFT can also misrank two forms, as r²SCAN puts rutile above anatase, and hcp Co above bcc.", "r²SCAN puts Eu's filled 4f levels too high, which narrows the gap of a compound of divalent Eu or closes it, and its volume can be 5% too small. It also binds trivalent Eu too weakly, by about 0.6 eV for each Eu atom beyond its usual error, in our test against measurement.", "r²SCAN can choose the wrong magnetic order, or give one to a crystal that really has none."], "caution": "The crystal's structure or ground state is in some doubt; see the notes after the results.", "structure": {"cell": {"a": 6.092, "b": 5.708, "c": 8.239, "beta": 102.32}, "sites": [["Eu", "2a", 0.1575, 0, 0.1887], ["Sn", "2a", 0.3109, -0.0099, 0.7253], ["F", "2a", 0.0567, 0.2078, 0.7111], ["F", "2a", 0.0475, 0.3139, 0.0267], ["F", "2a", 0.1114, 0.7131, 0.7074], ["F", "2a", 0.2634, -0.0009, 0.4822], ["F", "2a", 0.3655, -0.0135, 0.9693], ["F", "2a", 0.4641, 0.7436, 0.2609], ["F", "2a", 0.4403, 0.2684, 0.2692]], "relaxed_in": "r²SCAN", "starting_structure": "a measured one from the Crystallography Open Database"}, "values": {"band_gap_eV": 5.04, "gap_type": "direct", "valence_top_at": "Γ", "conduction_bottom_at": "Γ", "least_direct_gap_eV": 5.04, "band_gap_with_spin_orbit_eV": null}, "ground_state": {"method": "r²SCAN", "program": "dft", "energy_above_hull_meV_per_atom": 8, "band_gap_eV": 0.88, "band_gap_with_spin_orbit_eV": 0.77, "magnetic_order": "ferromagnetic", "kind_of_order_is_decided_in_this_method": false}, "notes_on_the_results": {"notes": ["Both edges belong to the majority spin.", "The valence bands are as high at the zone-boundary point k = (0.5, 0, 0), to within 0.01 eV.", "HSE06 with spin–orbit coupling isn't set up here for magnets. The change that the coupling makes in r²SCAN would leave a gap of 4.93 eV, but what it does to this partly filled shell there needn't hold in HSE06.", "The remaining notes are on the crystal's structure and ground state.", "The crystal lies 8 meV per atom above another structure of this formula, one from the Materials Project in space group P2_1/c.", "Its Eu has a moment of about 6 μB, which marks it as trivalent, or nearly so. The real trivalent ion has no moment in its ground state, since its orbital moment, which is left out here, cancels its spin. r²SCAN also puts its one empty majority-spin 4f level at or just above the Fermi level, which closes any real gap or makes it far too narrow.", "The magnetic order is undecided, since the lowest states are too close to rank with confidence."]}, "run_times": {"this_property": ["HSE06 single point with band energies (18 atoms, 24 k-points, bands at 4 k-points, spin-polarised): 64 s on 16 vCPUs (AMD EPYC)."]}}